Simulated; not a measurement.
{"formula": "CoNiRhIr", "space_group": "R3m", "property": "Mössbauer parameters", "of": {"nucleus": "193Ir"}, "method": {"name": "r²SCAN", "program": "dft", "known_error": "These runs use the DFT code's usual PAW data, as the ground state did."}, "notes": ["The hyperfine field rests on the calculated magnetic order, leaves out its orbital and dipolar parts, which can be as large, and isn't given as a value. It has hardly been tested at this nucleus, and may be several times off.", "Spin–orbit coupling is left out, which can move the gradients at and beside Ir. In our tests it moved some heavy elements' by next to nothing, and Bi's in Bi₂Se₃ by over half.", "The gradients are those of the magnetic state, whose order, uneven filling of the orbitals or slight distortion can give a site a gradient or an asymmetry that the structure's symmetry forbids.", "The remaining notes are on the crystal's structure and ground state.", "r²SCAN puts the magnetic metals Cr, Fe and Co too low in energy beside many of their compounds, so one that has been made can seem unstable, most of all where that element is among its competing phases.", "r²SCAN can give a metal moments that are too large, or that the real one lacks, and can choose the wrong order."], "structure": {"cell": {"a": 2.642, "c": 25.021}, "sites": [["Co", "3a", 0, 0, 0], ["Ni", "3a", 0, 0, 0.2566], ["Rh", "3a", 0, 0, 0.84], ["Ir", "3a", 0, 0, 0.416]], "relaxed_in": "r²SCAN", "starting_structure": "a calculated one from the Alexandria database"}, "values": {"sites": {"Ir": {"isomer_shift_mm_per_s": 0.68, "quadrupole_splitting_mm_per_s": 1.24, "Vzz_1e21_V_per_m2": 8.05, "asymmetry": 0, "Vzz_axis": "along c", "contact_hyperfine_field_T": null}}}, "ground_state": {"method": "r²SCAN", "program": "dft", "energy_above_hull_meV_per_atom": 77, "magnetic_order": "antiferromagnetic"}, "notes_on_the_results": {"notes": ["The parameters are for atoms at rest. Velocities are for the γ ray of 73 keV. The splitting has the sign of eQVzz, for the ground level's tabulated quadrupole moment Q of +751 mb (Stone, IAEA, INDC(NDS)-0833, 2021).", "At Ir, a coarser mesh of k-points changes the quadrupole splitting by 0.10 mm/s.", "At Ir the calculation gives a contact hyperfine field of size 19.4 T.", "By Löwdin's projections in the DFT code, Ir's d orbitals hold 7.92 electrons, and dxy + dx²−y² − (dxz + dyz)/2 − dz² is −0.15, with z along the axis of Vzz. These counts move charge from anions to cations, so they compare only between sites with like neighbours, and to about 0.03 electron. A positive imbalance makes Vzz more positive, but uneven p orbitals, which aren't counted, often outweigh it.", "The isomer shift is against Ir metal, from the density at the nucleus by a straight line that is fitted to the measured shifts of 7 sites. So few sites make the known error itself unsure, and five of them are complex ions, which we calculated in salts of our own choice."]}, "run_times": {"this_property": ["r²SCAN single point with electric field gradients (8 atoms, 4,096 k-points, spin-polarised): 53 s on 16 vCPUs (Intel Xeon).", "r²SCAN single point with electric field gradients on a coarser k-mesh as a check (8 atoms, 1,728 k-points, spin-polarised): 4.2 min on 4 vCPUs (Intel Xeon).", "r²SCAN single point (8 atoms, 961 k-points, spin-polarised): 6.8 min on 4 vCPUs (Intel Xeon).", "Together these used 58 vCPU-minutes."]}}